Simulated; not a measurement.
{"formula": "CsCeTe2", "space_group": "R-3m", "property": "altermagnetism and spin splitting", "method": {"name": "r²SCAN+rVV10", "program": "dft", "known_error": "Its classing of a given order agreed with a second analysis for all 137 antiferromagnets in our tests, so it is as sure as the calculated order and structure."}, "notes": ["These values belong to the calculated collinear order, which may well not be the real one, and another order would have others.", "The values leave out spin–orbit coupling.", "The remaining notes are on the crystal's structure and ground state.", "Two compounds that might be among its lowest competing phases, Cs₃Ce₁₁Te₁₈ (structure by analogy, space group C2/m, with 32 atoms in its primitive cell) and CsCe₃Te₅ (structure by analogy, space group Pnma, with 36 atoms in its primitive cell), went uncalculated, so the energy above the hull may be too low.", "r²SCAN leaves the 4f electron of trivalent Ce at the Fermi level, which can make an insulator a metal. A partly filled 4f shell has several states in r²SCAN, and a calculation can end in one that is up to 0.1 eV per atom above the lowest.", "r²SCAN+rVV10 can choose the wrong magnetic order, or give one to a crystal that really has none."], "caution": "The crystal's structure or ground state is in some doubt; see the notes after the results.", "structure": {"cell": {"a": 4.689, "c": 26.539}, "sites": [["Cs", "3a", 0, 0, 0], ["Ce", "3b", 0, 0, 0.5], ["Te", "6c", 0, 0, 0.2323]], "relaxed_in": "r²SCAN+rVV10", "starting_structure": "a calculated one from the Alexandria database"}, "values": {"is_altermagnet": false, "largest_spin_moment_within_a_sphere_μB": 1.05}, "ground_state": {"method": "r²SCAN+rVV10", "program": "dft", "energy_above_hull_meV_per_atom": 0, "magnetic_order": "antiferromagnetic"}, "notes_on_the_results": {"notes": ["In the calculated order, spins are opposed in 2/3 of the Ce–Ce pairs at 4.69 Å. The real crystal's pattern can be another.", "It isn't an altermagnet, since a translation takes one spin's atoms to the other's, which makes the two spins' bands the same at every k-point. None of the orders that were searched is one.", "The remaining notes are on the crystal's structure and ground state.", "Beside the open 4f shell of trivalent Ce, the gap in r²SCAN+rVV10 usually opens at the 4f levels, and one of this size was typically a third of HSE06's in our tests."]}}